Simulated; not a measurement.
{"material": "Re(0001) on Mg-ended KMgF₃(001) (cubic perovskite structure)", "family": "metal films on oxides and halides", "design": {"metal": "Re(0001)", "substrate": "KMgF3(001):Mg"}, "interface": "Re(0001) on Mg-ended KMgF₃(001) (cubic perovskite structure)", "metal_structure": "hcp", "model": "A clean film on a clean face, at 0 K. It is strained to a common cell with at least six of its atoms to a layer, and never to a smaller one or a multiple of that, even where the two lattices match, so it usually meets the face at many different sites. The work of adhesion is the work to part them, or twice the metal's surface energy if that is less. The contact angle follows from it by the Young–Dupré equation.", "method": "r²SCAN+rVV10 with PAW at 450 eV, in the DFT code. The learned potential PET-MAD searched for the face's reconstruction and the film's placing, and DFT relaxed the lowest that it found, with the ceramic's lower half held and the film's outer layers rigid. There is no dipole correction. Each material's crystal and surface energy, and an insulator's band edges, were calculated once beforehand, and aren't among this design's timed runs.", "check_against_measurements": {"summary": "The work of adhesion was compared with published wetting, mostly read at second hand (Harding 1970, Ogino 1973, Li 1992, Gladkikh 2015, and others). Nearly all is of liquid drops, whose works were divided by 0.78, the median ratio of the liquids' measured tensions to the calculated surface energies. On 46 pairs, changes were 0.73 J/m² off, against 0.84 for predicting none, but changes of substrate alone were no better than predicting none, and Fe, Co and Ni on silica came out about 1 J/m² too low. So the least change is supported only for a change of metal. A single contact angle, fitted to all pairs, does better, at 0.60. Pairs that reacted in the laboratory were left out, though some are allowed here, such as Ti on MgO. The angle was not scored, and the height and the barrier are unchecked. Three pairs that were found later, on Y₂O₃ and BaTiO₃, were missed by 0.4 to 0.6 J/m², and leave those figures nearly as they are. Only 16 of the listed crystals were compared, so the rest are unchecked, as are films of Sb, Bi and compounds.", "properties": {"work of adhesion": {"bar": "missed, with an error in a change of 0.73 J/m² where at most 0.45 was allowed, and 73% of signs right where 80% were needed", "least_change_taken_as_resolved": "0.8 J/m²"}}, "failed": {"a work of adhesion's change between two substrates": "an error in a change of 0.68 J/m², against a bar of 0.45 and 0.60 for predicting no change"}}, "warnings": ["This face's ending names its highest atoms, or an ionic crystal's highest cation, which needn't make up its whole outer plane."], "work_of_adhesion_J_per_m2": 0.58, "work_to_part_J_per_m2": 0.58, "work_to_part_before_sides_relax_J_per_m2": 0.72, "work_to_part_by_PET_MAD_J_per_m2": 0.44, "given_back_as_sides_relax_J_per_m2": {"film": 0.05, "ceramic": 0.09}, "contact_angle_degrees": 145, "metal_surface_energy_J_per_m2": 3.21, "ceramic_surface_energy_mean_of_both_faces_J_per_m2": 0.71, "first_layer_above_highest_ceramic_atom_angstrom": 2.57, "first_layer_to_nearest_ceramic_atom": {"Re–K": {"least_angstrom": 4.88, "mean_angstrom": 5.09, "film_atoms": 12, "film_atoms_near_the_least": 10, "near_means_within_angstrom": 0.35}, "Re–F": {"least_angstrom": 2.51, "mean_angstrom": 3.08, "film_atoms": 12, "film_atoms_near_the_least": 4, "near_means_within_angstrom": 0.35}, "Re–Mg": {"least_angstrom": 3.01, "mean_angstrom": 3.3, "film_atoms": 12, "film_atoms_near_the_least": 10, "near_means_within_angstrom": 0.35}}, "in_the_top_angstrom_of_a_cell_of_the_bare_face": "2 F and 1 Mg", "area_angstrom2": 78.5, "film_principal_strains": [0.0179, -0.0206], "angle_as_laid_between_film_shortest_in_plane_bond_and_face_shortest_repeat_degrees": 14.0, "k_mesh": [5, 2, 1], "electron_barrier_with_HSE06_edges_eV": 4.45, "ceramic_HSE06_gap_on_its_mesh_eV": 9.72, "barrier_range_over_the_middle_atoms_eV": 0.24, "barrier_definition": "The bulk's HSE06 conduction edge, lined up on the electrostatic potential at the slab's middle atoms, less the slab's r²SCAN+rVV10 Fermi level. The range is the span of those atoms' line-ups. That span is between single sites of a thin, relaxed slab, and isn't the mean's error. In 173 test designs the innermost atoms alone moved the mean by at most about 0.25 eV.", "bulk_HSE06_and_r2SCAN_edges_seconds_on_16_CPUs": 21, "crystals": ["KMgF₃ is indexed in Pm-3m, with a = 3.962 Å, as DFT relaxed it. It started from the Crystallography Open Database's entry 9006966, which PET-MAD relaxed first."], "structure_relaxed_by_PET_MAD": {"cell_angstrom": [[3.962, 3.962, 0.0], [-11.886, 7.924, 0.0], [0.0, 0.0, 30.366]], "elements": ["K", "K", "K", "K", "K", "F", "F", "F", "F", "F", "Mg", "Mg", "Mg", "Mg", "Mg", "F", "F", "F", "F", "F", "F", "F", "F", "F", "F", "K", "K", "K", "K", "K", "F", "F", "F", "F", "F", "Mg", "Mg", "Mg", "Mg", "Mg", "F", "F", "F", "F", "F", "F", "F", "F", "F", "F", "K", "K", "K", "K", "K", "F", "F", "F", "F", "F", "Mg", "Mg", "Mg", "Mg", "Mg", "F", "F", "F", "F", "F", "F", "F", "F", "F", "F", "Re", "Re", "Re", "Re", "Re", "Re", "Re", "Re", "Re", "Re", "Re", "Re", "Re", "Re", "Re", "Re", "Re", "Re", "Re", "Re", "Re", "Re", "Re", "Re", "Re", "Re", "Re", "Re", "Re", "Re", "Re", "Re", "Re", "Re", "Re", "Re", "Re", "Re", "Re", "Re", "Re", "Re", "Re", "Re", "Re", "Re", "Re", "Re"], "positions_angstrom": [[-7.924, 7.924, 5.567], [-3.962, 3.962, 5.567], [-3.962, 7.924, 5.567], [-11.886, 7.924, 5.567], [0.0, 3.962, 5.567], [-5.943, 9.905, 5.5], [-1.981, 5.943, 5.5], [-5.943, 5.943, 5.5], [1.981, 1.981, 5.5], [-1.981, 1.981, 5.5], [-5.943, 9.906, 7.466], [-1.981, 5.943, 7.466], [-5.943, 5.943, 7.466], [1.981, 1.981, 7.466], [-1.981, 1.981, 7.466], [-7.924, 9.905, 7.494], [-3.962, 5.943, 7.494], [-7.924, 5.943, 7.494], [0.0, 1.981, 7.494], [0.0, 5.943, 7.494], [-5.943, 7.924, 7.494], [-1.981, 3.962, 7.494], [-5.943, 3.962, 7.494], [-9.905, 7.924, 7.494], [1.981, 3.962, 7.494], [-7.924, 7.924, 9.465], [-3.962, 3.962, 9.465], [-3.962, 7.924, 9.465], [0.0, 0.0, 9.465], [0.0, 3.962, 9.465], [-5.943, 9.905, 9.465], [-1.981, 5.943, 9.465], [-5.943, 5.943, 9.465], [1.981, 1.981, 9.465], [-1.981, 1.981, 9.465], [-5.952, 9.918, 11.45], [-1.992, 5.957, 11.44], [-5.936, 5.94, 11.454], [1.99, 1.977, 11.44], [-1.981, 1.987, 11.435], [-7.924, 9.906, 11.454], [-3.966, 5.951, 11.456], [-7.926, 5.948, 11.521], [0.01, 1.983, 11.488], [-0.011, 5.95, 11.486], [-5.946, 7.929, 11.522], [-1.985, 3.976, 11.486], [-5.95, 3.969, 11.459], [-9.904, 7.927, 11.457], [1.982, 3.957, 11.487], [-7.911, 7.912, 13.433], [-3.953, 3.956, 13.426], [-3.984, 7.946, 13.441], [-0.014, 0.021, 13.424], [0.002, 3.969, 13.44], [-6.042, 10.009, 13.489], [-2.071, 6.038, 13.481], [-5.854, 5.867, 13.494], [2.075, 1.9, 13.484], [-1.981, 1.99, 13.416], [-5.925, 9.896, 15.448], [-1.979, 5.957, 15.42], [-5.978, 5.987, 15.46], [1.982, 1.994, 15.422], [-1.979, 1.994, 15.364], [-7.895, 9.882, 15.754], [-3.992, 6.054, 15.742], [-7.938, 5.938, 15.31], [0.013, 1.961, 15.362], [-0.007, 5.968, 15.365], [-5.983, 7.94, 15.311], [-2.011, 3.985, 15.366], [-5.996, 4.01, 15.722], [-9.828, 7.916, 15.744], [2.005, 3.96, 15.369], [-2.991, 11.004, 18.235], [-0.319, 10.308, 18.162], [-4.949, 8.999, 18.247], [-2.309, 8.318, 18.17], [0.336, 7.668, 18.275], [2.948, 7.035, 18.251], [5.559, 6.412, 18.316], [2.335, 9.634, 18.337], [0.967, 5.052, 18.252], [3.593, 4.413, 18.268], [-5.651, 11.679, 18.158], [-3.681, 13.651, 18.159], [-4.517, 10.539, 20.349], [-1.868, 9.875, 20.31], [-2.533, 12.523, 20.35], [-3.846, 7.887, 20.332], [-1.217, 7.256, 20.39], [1.431, 6.576, 20.393], [4.068, 5.903, 20.414], [0.749, 9.224, 20.387], [3.419, 8.548, 20.429], [2.104, 3.938, 20.416], [-7.138, 11.182, 20.327], [-5.155, 13.159, 20.342], [-2.98, 10.986, 22.641], [-0.339, 10.326, 22.641], [-4.962, 9.005, 22.641], [-2.32, 8.345, 22.641], [0.321, 7.684, 22.641], [2.963, 7.024, 22.641], [5.604, 6.364, 22.641], [2.302, 9.666, 22.641], [0.982, 5.043, 22.641], [3.623, 4.383, 22.641], [-5.622, 11.647, 22.641], [-3.641, 13.628, 22.641], [-4.521, 10.546, 24.866], [-1.88, 9.886, 24.866], [-2.54, 12.527, 24.866], [-3.861, 7.904, 24.866], [-1.219, 7.244, 24.866], [1.422, 6.584, 24.866], [4.063, 5.924, 24.866], [0.762, 9.225, 24.866], [3.403, 8.565, 24.866], [2.082, 3.942, 24.866], [-7.163, 11.206, 24.866], [-5.182, 13.187, 24.866]]}, "structure_relaxed_by_DFT": {"cell_angstrom": [[3.962, 3.962, 0.0], [-11.886, 7.924, 0.0], [0.0, 0.0, 30.366]], "elements": ["K", "K", "K", "K", "K", "F", "F", "F", "F", "F", "Mg", "Mg", "Mg", "Mg", "Mg", "F", "F", "F", "F", "F", "F", "F", "F", "F", "F", "K", "K", "K", "K", "K", "F", "F", "F", "F", "F", "Mg", "Mg", "Mg", "Mg", "Mg", "F", "F", "F", "F", "F", "F", "F", "F", "F", "F", "K", "K", "K", "K", "K", "F", "F", "F", "F", "F", "Mg", "Mg", "Mg", "Mg", "Mg", "F", "F", "F", "F", "F", "F", "F", "F", "F", "F", "Re", "Re", "Re", "Re", "Re", "Re", "Re", "Re", "Re", "Re", "Re", "Re", "Re", "Re", "Re", "Re", "Re", "Re", "Re", "Re", "Re", "Re", "Re", "Re", "Re", "Re", "Re", "Re", "Re", "Re", "Re", "Re", "Re", "Re", "Re", "Re", "Re", "Re", "Re", "Re", "Re", "Re", "Re", "Re", "Re", "Re", "Re", "Re"], "positions_angstrom": [[-7.924, 7.924, 5.567], [-3.962, 3.962, 5.567], [-3.962, 7.924, 5.567], [-11.886, 7.924, 5.567], [0.0, 3.962, 5.567], [-5.943, 9.905, 5.5], [-1.981, 5.943, 5.5], [-5.943, 5.943, 5.5], [1.981, 1.981, 5.5], [-1.981, 1.981, 5.5], [-5.943, 9.906, 7.466], [-1.981, 5.943, 7.466], [-5.943, 5.943, 7.466], [1.981, 1.981, 7.466], [-1.981, 1.981, 7.466], [-7.924, 9.905, 7.494], [-3.962, 5.943, 7.494], [-7.924, 5.943, 7.494], [0.0, 1.981, 7.494], [0.0, 5.943, 7.494], [-5.943, 7.924, 7.494], [-1.981, 3.962, 7.494], [-5.943, 3.962, 7.494], [-9.905, 7.924, 7.494], [1.981, 3.962, 7.494], [-7.924, 7.924, 9.465], [-3.962, 3.962, 9.465], [-3.962, 7.924, 9.465], [0.0, 0.0, 9.465], [0.0, 3.962, 9.465], [-5.943, 9.905, 9.465], [-1.981, 5.943, 9.465], [-5.943, 5.943, 9.465], [1.981, 1.981, 9.465], [-1.981, 1.981, 9.465], [-5.952, 9.916, 11.442], [-1.992, 5.956, 11.435], [-5.938, 5.939, 11.441], [1.99, 1.973, 11.435], [-1.984, 1.985, 11.43], [-7.922, 9.903, 11.431], [-3.966, 5.95, 11.435], [-7.927, 5.946, 11.502], [0.009, 1.981, 11.47], [-0.012, 5.949, 11.464], [-5.945, 7.928, 11.502], [-1.986, 3.976, 11.464], [-5.95, 3.968, 11.435], [-9.903, 7.924, 11.43], [1.982, 3.954, 11.47], [-7.912, 7.912, 13.425], [-3.954, 3.956, 13.424], [-3.977, 7.941, 13.435], [-0.018, 0.018, 13.407], [-0.008, 3.972, 13.435], [-6.038, 10.005, 13.45], [-2.074, 6.04, 13.44], [-5.865, 5.868, 13.442], [2.088, 1.877, 13.441], [-1.992, 1.994, 13.385], [-5.926, 9.894, 15.399], [-1.996, 5.962, 15.381], [-5.972, 5.979, 15.39], [1.985, 1.983, 15.38], [-1.98, 1.984, 15.333], [-7.894, 9.884, 15.691], [-3.999, 6.044, 15.643], [-7.934, 5.941, 15.282], [0.017, 1.954, 15.279], [-0.018, 5.967, 15.316], [-5.97, 7.936, 15.278], [-2.007, 3.984, 15.312], [-6.002, 4.012, 15.648], [-9.835, 7.908, 15.692], [1.999, 3.948, 15.28], [-2.983, 10.987, 18.266], [-0.304, 10.302, 18.193], [-4.95, 8.994, 18.27], [-2.307, 8.296, 18.195], [0.346, 7.656, 18.29], [2.976, 7.025, 18.283], [5.582, 6.382, 18.35], [2.336, 9.629, 18.356], [0.972, 5.02, 18.287], [3.606, 4.396, 18.286], [-5.645, 11.666, 18.186], [-3.67, 13.64, 18.189], [-4.513, 10.527, 20.331], [-1.869, 9.868, 20.313], [-2.526, 12.514, 20.331], [-3.842, 7.878, 20.328], [-1.215, 7.243, 20.362], [1.43, 6.569, 20.368], [4.07, 5.895, 20.388], [0.757, 9.215, 20.361], [3.42, 8.539, 20.403], [2.106, 3.931, 20.39], [-7.134, 11.172, 20.323], [-5.154, 13.152, 20.347], [-2.983, 10.984, 22.649], [-0.341, 10.324, 22.649], [-4.964, 9.003, 22.649], [-2.322, 8.343, 22.649], [0.319, 7.682, 22.649], [2.96, 7.022, 22.649], [5.602, 6.362, 22.649], [2.3, 9.663, 22.649], [0.98, 5.041, 22.649], [3.621, 4.38, 22.649], [-5.624, 11.644, 22.649], [-3.643, 13.625, 22.649], [-4.523, 10.544, 24.874], [-1.882, 9.883, 24.874], [-2.542, 12.525, 24.874], [-3.863, 7.902, 24.874], [-1.222, 7.242, 24.874], [1.42, 6.582, 24.874], [4.061, 5.921, 24.874], [0.759, 9.223, 24.874], [3.401, 8.563, 24.874], [2.08, 3.94, 24.874], [-7.165, 11.204, 24.874], [-5.184, 13.185, 24.874]]}, "notes_on_the_results": {"warnings": ["The ceramic's top, from which the height is taken, is at its highest F, and 0.22 Å above the bare face's. Of the atoms in its outer 1 Å, 4 of 10 F have risen by 0.17 to 0.22 Å and 6 of 10 F have sunk by 0.16 to 0.19 Å. The rest have kept their heights within 0.1 Å."]}, "run_times": ["search of a film's placings with PET-MAD (123 atoms): 197 s on 16 vCPUs (AMD EPYC).", "r²SCAN+rVV10 relaxation of a slab, 5 runs (48 to 123 atoms): 62 to 478 s each on 16 vCPUs (AMD EPYC, Intel Xeon).", "r²SCAN+rVV10 levels of a slab (123 atoms): 69 s on 16 vCPUs (AMD EPYC)."]}